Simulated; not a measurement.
{"fragment": "SiCl3N(CH3)2", "formula": "SiC2H6NCl3", "face": "NiSi(010)", "about": "Part of a network of reactions for the thermal atomic layer deposition of NiSi on itself. The slab was cut from the crystal at rev-vdW-DF2's lattice (a = 5.156, b = 3.364, c = 5.600 Å), and is 6.7 Å thick, with its lowest 40% of atoms held and Ni and Si outermost. In rev-vdW-DF2 its surface energy is 16% above that of the lowest face that was tried, (111), at chemical potentials midway between those of the film's equilibria with its two neighbouring solids. In rev-vdW-DF2's tests of this slab with Cl, CO and an adatom, a finer k-mesh than the energies' moved an energy of adsorption by up to 0.01 eV (0.9%), a wider cell (where the site was the same) by 0.05 eV (3.9%), and more held layers by 0.03 eV (2.3%), where the percentages are of those energies' mean size. Large adsorbates in the wide cell also shift the top atoms sideways, by up to 0.5 Å, which those tests don't cover. ", "method": "Plane-wave PAW DFT. rev-vdW-DF2 made the structures and vibrations, from starts that learned potentials proposed, and r²SCAN+rVV10, optB88-vdW and RPBE are single points on those structures. optB88-vdW is close kin to rev-vdW-DF2, so their agreement shows little, and RPBE has no dispersion, so it binds large fragments too weakly. A star marks what is adsorbed. Each fragment is alone in its cell on a clean face, where a film that grows is crowded and rough. Energies are electronic, with no zero-point energy unless they say so. The slab is Ni40Si40, with its lowest 32 atoms held, in a cell of 1.16 nm² by 25 Å, with a dipole correction. Its k-mesh is 2×2 shifted for structures and 3×3 shifted for energies, which are extrapolated from a Gaussian smearing of 0.2 eV. Each energy had a search for lower electronic states. rev-vdW-DF2's also tested for a magnet, and the other methods have spin only where it found one. Free molecules and solids were relaxed in rev-vdW-DF2 too, in cells and meshes of their own, and each method has one cutoff for them and the slab. Atoms count as bonded within 1.22 times the sum of their covalent radii plus 0.1 Å, and hollows of different stacking aren't told apart. Wavenumbers are with the slab held still, so by the reduced mass the stretch of a bond to one of its atoms is too low, by up to about half where that atom is much the lighter.", "search": "The learned potential PET-MAD relaxed 112 starts, which were made by bringing the free molecule down onto the face, so a form that lies behind a barrier isn't among them. It then tried 96 changes to the lowest. Another learned potential relaxed 144 more starts. DFT relaxed 5 of the proposed structures.", "known_errors": ["Against 9 binding energies of H, O and small molecules on Ru, Rh and Ir, derived from measurements, the mean absolute error was 0.33 eV (29% of the mean size) in rev-vdW-DF2, 0.49 (43%) in r²SCAN+rVV10, 0.33 (29%) in optB88-vdW and 0.29 (25%) in RPBE. In rev-vdW-DF2, all of them were too strong. RPBE's error is mostly that of NH₃ and two alkanes, which it binds too weakly or not at all. In rev-vdW-DF2, 7 differences between them of over 0.2 eV (0.61 on average) were 25% off, and 100% had the right sign. So rev-vdW-DF2 missed our pass mark (0.2 eV and 25%, with differences under 50% off and 85% right in sign). Trends between faces are barely tested. No measured case had a halogen, a precursor or a large ligand, or was on Mo or a compound.", "A random 75 early fragments were searched again, about three times as hard and from another seed. In rev-vdW-DF2 that found a state over 0.1 eV lower (3% of a mean formation energy) in 6 of them, by at most 0.8 eV. The larger ones among them had had about 50 to 65 starts on PET-MAD, where later ones have 112."], "adsorption_energy_eV": {"reaction": "SiCl3N(CH3)2(g) → SiCl3N(CH3)2*", "rev-vdW-DF2": -0.67, "r²SCAN+rVV10": -0.77, "optB88-vdW": -0.81, "RPBE": 0.48, "range": "1.29 eV, 189% of their mean size (0.14 eV without RPBE)", "signs": "differ, but only by RPBE's"}, "formation_energy_eV": {"reaction": "2 CH4(g) + NH3(g) + SiH4(g) + 3 HCl(g) → SiCl3N(CH3)2* + 6 H2(g)", "rev-vdW-DF2": -1.76, "r²SCAN+rVV10": -1.78, "optB88-vdW": -2.02, "RPBE": 0.29, "range": "2.31 eV, 158% of their mean size (0.26 eV without RPBE)", "signs": "differ, but only by RPBE's"}, "desorption": {"about": "Whole, by detailed balance with an ideal gas, assuming that every collision sticks with no barrier, on 15 sites a nm². It may react sooner. The adsorbate's atoms vibrate harmonically on a rigid slab, with imaginary modes and those under 50 cm⁻¹ raised to that, which understates the entropy of what is loosely bound.", "°C": [200, 300, 400], "rev-vdW-DF2_zero_point_change_on_adsorbing_eV": 0.01, "free_energy_of_adsorption_at_10_Pa_eV": {"rev-vdW-DF2": [0.67, 0.93, 1.2], "r²SCAN+rVV10": [0.57, 0.83, 1.1], "optB88-vdW": [0.53, 0.8, 1.06]}, "log10_rate_constant_per_s": {"rev-vdW-DF2": [10.9, 11.9, 12.7], "r²SCAN+rVV10": [9.8, 11.1, 11.9], "optB88-vdW": [9.4, 10.8, 11.7], "range": [1.5, 1.1, 1.0]}, "unbound_at_this_structure_or_too_weakly_bound_for_a_rate_in": ["RPBE"]}, "in_rev-vdW-DF2": {"bonded": "no bond to the slab", "bonds_to_the_slab_Å": "none, and the nearest contact is 2.75 Å", "own_bonds_Å": {"C1–N5": 1.47, "N5–C6": 1.47, "N5–Si10": 1.72, "Si10–Cl11": 2.05, "Si10–Cl12": 2.04, "Si10–Cl13": 2.06}, "bader_charge_e": -0.02, "bader_charges_e": {"C1": 0.31, "N5": -1.44, "C6": 0.31, "Si10": 2.91, "Cl11": -0.74, "Cl12": -0.74, "Cl13": -0.73}, "work_function_eV": {"clean": 5.01, "with_it": 4.56}, "largest_move_of_a_slab_atom_Å": 0.06, "wavenumbers_cm-1": "21 25 34 40 45 51 108 132 143 167 181 205 208 228 316 321 357 437 564 580 686 949 1038 1074 1121 1126 1244 1389 1413 1416 1429 1435 1455 2887 2891 2936 2940 3019 3021", "poses_and_their_eV_above_it_on_the_structures_mesh": [["no bond to the slab", 0.0], ["no bond to the slab", 0.02], ["no bond to the slab", 0.08]], "structure_Å": "C1 0.00 0.00 3.19; H2 0.24 -0.28 4.23; H3 -1.00 -0.38 2.93; H4 0.73 -0.49 2.53; N5 0.08 1.45 2.99; C6 1.44 1.96 3.18; H7 2.11 1.48 2.45; H8 1.82 1.75 4.20; H9 1.48 3.05 3.00; Si10 -1.21 2.41 3.60; Cl11 -1.10 4.30 2.82; Cl12 -3.01 1.57 3.11; Cl13 -1.15 2.59 5.65"}, "run_times": ["a search for a fragment's poses with the learned potential PET-MAD (93 atoms): 814 s on 16 vCPUs (Intel Xeon).", "relaxations with a learned potential, and not DFT (93 atoms): 31 s on one shared H100.", "rev-vdW-DF2 relaxation of a slab, 6 runs (80 to 93 atoms): 40 to 554 s each on 16 vCPUs (AMD EPYC, Intel Xeon).", "rev-vdW-DF2 single point on a slab, with a search for lower electronic states, 3 runs (80 to 93 atoms): 38 to 572 s each on 16 vCPUs (Intel Xeon).", "r²SCAN+rVV10 single point on a slab, with a search for lower electronic states, 2 runs (80 to 93 atoms): 153 to 477 s each on 16 vCPUs (AMD EPYC, Intel Xeon).", "optB88-vdW single point on a slab, with a search for lower electronic states, 2 runs (80 to 93 atoms): 35 to 61 s each on 16 vCPUs (AMD EPYC).", "RPBE single point on a slab, with a search for lower electronic states, 2 runs (80 to 93 atoms): 28 to 64 s each on 16 vCPUs (AMD EPYC, Intel Xeon).", "rev-vdW-DF2 force constants of an adsorbate by finite differences in the DFT code, 3 runs (93 atoms): 546 to 877 s each on 16 vCPUs (AMD EPYC, Intel Xeon)."]}